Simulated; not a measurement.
{"formula": "LaPt2Ga5", "space_group": "Immm", "property": "electric field gradients and quadrupole couplings", "method": {"name": "r²SCAN", "program": "dft", "known_error": "These runs use's own PAW data, which differ from the ground state's."}, "notes": ["The gradients are for atoms at rest. Vzz is the tensor's principal value of largest size. A coupling is the size of eQVzz/h, for the isotope's tabulated quadrupole moment Q (Stone, IAEA, INDC(NDS)-0833, 2021). A site's number counts its element's sites in the structure's order.", "Spin–orbit coupling is left out, which can move the gradients at and beside Pt. In our tests it moved some heavy elements' by next to nothing, and Bi's in Bi₂Se₃ by over half.", "We haven't compared a gradient at Pt with measurement, so the known error doesn't cover it."], "caution": "Some of these results are doubtful; see the notes after them.", "values": {"sites": {"La": {"Vzz_1e21_V_per_m2": 14.1, "asymmetry": 0.06, "isotope": "139La", "quadrupole_coupling_size_MHz": 70.4, "highest_NQR_line_MHz": 15.1}, "Pt": {"Vzz_1e21_V_per_m2": -3.75, "asymmetry": 0.91, "Vzz_axis": "along c (towards a neighbouring Ga)"}, "Ga1": {"Vzz_1e21_V_per_m2": -14.6, "asymmetry": 0.13, "isotope": "69Ga", "quadrupole_coupling_size_MHz": 60.2, "highest_NQR_line_MHz": 30.2}, "Ga2": {"Vzz_1e21_V_per_m2": -5.28, "asymmetry": 0.27, "isotope": "69Ga", "quadrupole_coupling_size_MHz": 21.8, "highest_NQR_line_MHz": 11.0}}}, "structure": {"cell": {"a": 4.159, "b": 7.187, "c": 9.969}, "sites": [["La", "2a", 0, 0, 0], ["Pt", "4j", 0.5, 0, 0.2598], ["Ga", "2d", 0.5, 0, 0.5], ["Ga", "8l", 0, 0.1914, 0.3546]], "relaxed_in": "r²SCAN", "starting_structure": "a calculated one, made by putting other elements into a structure from the Materials Project or the Crystallography Open Database and relaxing it with the learned potential PET-OMat"}, "ground_state": {"method": "r²SCAN", "program": "dft", "energy_above_hull_meV_per_atom": 47, "magnetic_order": "none"}, "notes_on_the_results": {"notes": ["By Löwdin's projections in the DFT code, Pt's d orbitals hold 8.97 electrons, and dxy + dx²−y² − (dxz + dyz)/2 − dz² is +0.04, with z along the axis of Vzz. These counts move charge from anions to cations, so they compare only between sites with like neighbours, and to about 0.03 electron. A positive imbalance makes Vzz more positive, but uneven p orbitals, which aren't counted, often outweigh it.", "The gradient at Pt is what is left of large parts that cancel.", "At La, Ga1 and Ga2, a coarser mesh of k-points may change the gradient by up to a quarter, or by 0.04 × 10²¹ V/m² where it is small.", "Where the asymmetry is near 1, Vzz's sign and axis say little."]}, "run_times": {"this_property": ["r²SCAN single point with electric field gradients (8 atoms, 2,880 k-points): 3.4 min on 4 vCPUs (Intel Xeon).", "r²SCAN single point with electric field gradients on a coarser k-mesh as a check (8 atoms, 1,215 k-points): 34 s on 4 vCPUs (Intel Xeon).", "r²SCAN single point (8 atoms, 576 k-points): 30 s on 4 vCPUs (AMD EPYC).", "Together these used 18 vCPU-minutes."]}}